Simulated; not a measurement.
{"material": "amorphous Zn₄₆Sn₂₆Ga₁₇In₁₁ oxide", "family": "amorphous oxide semiconductors", "design": {"base": "Zn", "second": "In", "second_percent": 11, "third": "Sn", "third_percent": 26, "fourth": "Ga", "fourth_percent": 17}, "nominal_atomic_percent": {"Ga": 7.08, "In": 4.58, "O": 58.33, "Sn": 10.83, "Zn": 19.17}, "method": "One cell of this glass, which learned potentials quenched from the melt and DFT then relaxed. One cell's values scatter about the glass's. Springs kept the hot anions from pairing. So fast a quench leaves more disorder than a real glass has, and the composition may really crystallise or unmix. VASP then calculated the cells in r²SCAN+rVV10 at one k-point, without spin. A cell counts as relaxed if no force is over 0.15 eV/Å. A learned potential proposes how the ions follow a strain or a field, and directions in which it slides are pinned. That can leave one cell's modulus a fifth too high. The moduli are Voigt's averages, an upper bound. Neighbours are counted within 1.32 times the cation's usual distance to its three nearest anions, and their means are over the cations. The mean bond length averages each kind of bond's median. The formation energy is from the elements' crystals and molecules, whose runs had their own cutoff and k-meshes, with no correction. The electrons' responses are plain r²SCAN's. ε∞ is from our DFT code, by perturbation theory on a 3×3×3 mesh, with the cells as VASP had relaxed them. The ions' part of κ is VASP's, with Born charges from a finite field at one k-point. The spectrum is VASP's, of independent electrons on a 3×3×3 mesh, with the empty bands raised by HSE06's shift. Tauc's line is fitted where α is 30,000 to 200,000 per cm, and no gap is given where it ends well below the cells' lowest transitions. The index is at 633 nm, from our DFT code's ε∞, with that spectrum's dispersion.", "check_against_measurements": {"summary": "Against measurements on dense films and bulk glasses of oxides and oxynitrides, this method's mean error, and its root-mean-square error in a change, were: density 1% low and 5% (45 cases); Young's modulus 18% low and 21% (29 cases); index 1% high and 3% (34 cases); dielectric constant κ 3% low and 37% (76 cases); Tauc gap 13% low and 23% (31 cases, and 1 with no value). Over amorphous materials of all sorts, they were 1% high and 2% for 50 bond lengths, and 1% high and 13% for 53 coordination numbers. No formation energy or thermal conductivity was compared. Those cases had ε∞ from VASP's finite field at one k-point, so the index and κ with our DFT code's ε∞ haven't been compared with measurements.", "properties": {"density": {"bar": "met", "least_change_taken_as_resolved": "12%"}, "Young's modulus": {"bar": "missed, with an error in a change of 21% (23% among films), against a bar of 11% and 64% for predicting no change", "least_change_taken_as_resolved": "26%"}, "refractive index": {"bar": "missed, with an error in a change of 4.1% among films, against a bar of 3.5% and 19% for predicting no change", "least_change_taken_as_resolved": "7%"}, "dielectric constant κ": {"bar": "missed, with an error in a change of 37% (45% among films), against a bar of 15% and 90% for predicting no change", "least_change_taken_as_resolved": "57%"}, "mean bond length": {"bar": "missed, with an error in a change of 2.7% among films, against a bar of 2% and 22% for predicting no change", "least_change_taken_as_resolved": "4%"}, "mean coordination number": {"bar": "missed, with an error in a change of 13% (15% among films), against a bar of 10% and 69% for predicting no change", "least_change_taken_as_resolved": "17%"}}}, "atoms_in_the_cell": {"Ga": 7, "In": 5, "O": 60, "Sn": 11, "Zn": 20}, "density_g_per_cm3": 6.017, "youngs_modulus_gpa": 103.409, "mean_coordination": 4.86, "mean_bond_length_angstrom": 2.012, "formation_energy_ev_per_atom": -1.745, "static_dielectric_constant": 15.598, "refractive_index": 2.07, "bulk_modulus_gpa": 115.207, "shear_modulus_gpa": 38.288, "electronic_dielectric_constant": 4.093, "hse06_gap_between_levels_at_gamma_ev": 2.584, "failures": [], "structure_from_the_learned_potential": {"cubic_cell_side_angstrom": 10.879, "positions_angstrom": {"Ga": [[4.34, 10.262, 0.9], [7.073, 3.471, 5.409], [1.307, 2.835, 10.381], [0.077, 6.271, 1.986], [8.624, 1.323, 0.094], [2.98, 1.828, 1.749], [5.26, 0.959, 3.696]], "In": [[10.756, 4.277, 7.519], [4.702, 8.225, 3.468], [7.756, 3.047, 2.382], [7.49, 9.845, 1.983], [3.68, 8.421, 9.136]], "O": [[7.925, 5.162, 5.435], [10.288, 0.529, 0.172], [0.383, 8.766, 5.723], [8.981, 0.195, 5.845], [4.623, 1.784, 7.814], [2.875, 9.393, 3.999], [5.669, 8.046, 9.769], [10.808, 4.569, 2.679], [2.613, 10.861, 1.32], [8.087, 5.191, 2.618], [6.974, 10.423, 7.584], [8.562, 8.186, 6.274], [5.233, 4.131, 5.688], [3.755, 8.548, 1.513], [5.5, 10.615, 2.306], [3.431, 3.773, 2.047], [6.452, 7.981, 2.124], [1.724, 7.051, 2.21], [8.739, 3.078, 4.294], [8.788, 3.191, 0.554], [8.145, 1.042, 1.902], [5.022, 6.04, 3.218], [10.761, 3.593, 9.592], [5.808, 0.081, 5.169], [1.269, 2.363, 1.287], [2.507, 7.013, 10.201], [1.676, 8.957, 8.376], [8.968, 5.093, 8.397], [0.275, 9.987, 2.902], [10.388, 2.221, 6.949], [4.134, 9.22, 7.164], [10.047, 10.629, 8.464], [2.767, 3.986, 10.193], [2.642, 4.243, 4.573], [2.981, 7.2, 5.713], [7.794, 10.078, 10.808], [8.292, 9.492, 3.816], [1.816, 1.335, 9.305], [5.617, 4.081, 9.417], [0.938, 6.034, 8.134], [7.827, 1.641, 9.341], [0.658, 8.983, 0.107], [6.063, 2.665, 3.812], [9.731, 8.04, 8.956], [5.929, 8.186, 5.195], [2.085, 3.559, 7.379], [4.309, 1.814, 0.383], [6.659, 6.651, 7.556], [4.502, 10.312, 9.954], [9.981, 7.003, 3.383], [0.563, 1.693, 3.784], [0.016, 5.047, 5.558], [3.52, 1.533, 3.535], [10.523, 6.18, 0.18], [7.423, 2.464, 6.869], [6.069, 4.001, 1.558], [4.849, 5.901, 0.357], [7.52, 5.942, 10.685], [2.2, 0.263, 6.221], [4.144, 6.304, 8.227]], "Sn": [[2.281, 9.076, 6.202], [0.666, 7.409, 9.578], [1.786, 9.095, 2.026], [7.411, 9.751, 5.603], [6.536, 6.043, 1.675], [5.895, 6.112, 9.317], [9.474, 5.134, 4.14], [9.225, 4.764, 10.341], [8.749, 1.081, 7.643], [4.546, 3.834, 0.266], [4.467, 4.173, 3.753]], "Zn": [[10.139, 9.165, 7.189], [1.783, 5.774, 5.501], [8.549, 6.916, 7.901], [5.01, 0.089, 6.972], [3.758, 1.189, 9.442], [4.757, 7.281, 6.634], [1.327, 3.472, 3.349], [0.88, 10.594, 9.717], [3.228, 6.634, 1.047], [6.336, 2.631, 8.446], [9.541, 9.573, 10.232], [10.857, 0.886, 1.999], [2.007, 0.442, 4.301], [9.95, 1.696, 4.992], [3.834, 3.34, 6.738], [10.114, 8.797, 4.137], [1.419, 1.649, 7.332], [2.62, 5.198, 8.674], [7.167, 6.808, 5.592], [6.556, 9.677, 9.35]]}}, "structure_relaxed_by_dft": {"cubic_cell_side_angstrom": 10.855, "positions_angstrom": {"Ga": [[4.339, 10.256, 0.885], [7.063, 3.478, 5.4], [1.29, 2.814, 10.363], [0.079, 6.257, 1.972], [8.614, 1.304, 0.09], [2.962, 1.82, 1.751], [5.25, 0.966, 3.69]], "In": [[10.728, 4.273, 7.493], [4.694, 8.209, 3.455], [7.746, 3.031, 2.377], [7.486, 9.817, 1.982], [3.672, 8.397, 9.127]], "O": [[7.922, 5.165, 5.434], [10.289, 0.527, 0.165], [0.402, 8.71, 5.727], [8.976, 0.188, 5.827], [4.607, 1.791, 7.785], [2.887, 9.377, 3.996], [5.668, 8.025, 9.748], [10.776, 4.551, 2.663], [2.594, 10.832, 1.29], [8.059, 5.183, 2.618], [6.977, 10.401, 7.569], [8.553, 8.169, 6.26], [5.227, 4.162, 5.697], [3.749, 8.532, 1.498], [5.5, 10.596, 2.302], [3.439, 3.773, 2.049], [6.445, 7.967, 2.106], [1.728, 7.03, 2.226], [8.72, 3.077, 4.284], [8.784, 3.176, 0.558], [8.174, 1.025, 1.923], [5.012, 6.03, 3.201], [10.735, 3.596, 9.562], [5.811, 0.098, 5.167], [1.251, 2.369, 1.303], [2.492, 6.992, 10.191], [1.66, 8.95, 8.383], [8.925, 5.069, 8.363], [0.288, 9.97, 2.921], [10.359, 2.221, 6.937], [4.128, 9.194, 7.157], [10.018, 10.602, 8.456], [2.757, 3.971, 10.185], [2.625, 4.237, 4.583], [3.004, 7.181, 5.676], [7.768, 10.078, 10.787], [8.282, 9.464, 3.811], [1.811, 1.325, 9.284], [5.592, 4.072, 9.383], [0.927, 6.035, 8.1], [7.812, 1.652, 9.32], [0.626, 8.941, 0.134], [6.037, 2.687, 3.801], [9.691, 8.017, 8.947], [5.923, 8.184, 5.17], [2.064, 3.563, 7.363], [4.309, 1.795, 0.387], [6.626, 6.627, 7.513], [4.5, 10.288, 9.91], [9.947, 6.995, 3.364], [0.556, 1.691, 3.783], [0.008, 5.056, 5.544], [3.502, 1.523, 3.535], [10.495, 6.161, 0.167], [7.4, 2.446, 6.848], [6.09, 3.978, 1.509], [4.838, 5.885, 0.349], [7.508, 5.93, 10.65], [2.185, 0.256, 6.207], [4.117, 6.295, 8.222]], "Sn": [[2.299, 9.054, 6.17], [0.657, 7.392, 9.555], [1.777, 9.073, 2.011], [7.401, 9.734, 5.594], [6.525, 6.029, 1.659], [5.88, 6.096, 9.285], [9.453, 5.127, 4.124], [9.196, 4.748, 10.31], [8.733, 1.075, 7.624], [4.541, 3.819, 0.266], [4.442, 4.183, 3.771]], "Zn": [[10.13, 9.135, 7.185], [1.778, 5.771, 5.516], [8.523, 6.898, 7.865], [4.994, 0.091, 6.958], [3.748, 1.192, 9.41], [4.761, 7.244, 6.618], [1.323, 3.465, 3.343], [0.885, 10.551, 9.684], [3.219, 6.6, 1.058], [6.327, 2.629, 8.425], [9.516, 9.539, 10.23], [10.796, 0.887, 2.015], [1.983, 0.431, 4.284], [9.928, 1.692, 4.982], [3.828, 3.353, 6.743], [10.099, 8.775, 4.153], [1.411, 1.644, 7.311], [2.601, 5.185, 8.673], [7.159, 6.807, 5.551], [6.541, 9.657, 9.319]]}}, "run_times": ["r²SCAN response to a field in our DFT code, 4 runs (101 to 103 atoms): 28 to 32 s each on one H100."]}